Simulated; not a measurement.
{"material": "amorphous SiO₂/largely crystalline HfO₂ with an oxide layer of 50% In and 50% Nd", "family": "dipole layers between amorphous silica and largely crystalline hafnia", "design": {"dopant": "Nd", "codopant": "In", "share": 50}, "added_cations_1e14_per_cm2": {"In": 3.63, "Nd": 3.63}, "method": "Learned potentials made this structure. NEP89 quenched the two films, and PET-MAD relaxed them, and then, with every mass set to 25 u, melted the middle of the stack at 5000 K, held it at 3200 K for 4.5 ps, cooled it to 1400 K in 9 ps and then to 100 K, and relaxed it. r²SCAN in our DFT code at 500 eV (PAW, Γ point, dipole correction) then relaxed it for up to 12 steps, towards 0.12 eV/Å. Atoms tagged 0 stayed where the potentials put them, and those tagged 2 moved as one body. The undoped stacks' and crystalline oxides' values were calculated beforehand in our DFT code, with the same PAW files. A threshold shift is the vacuum step of a blank, which is the same stack with a layer of HfO₂, less this stack's. The learned potential is poor for open 4f shells, so it melted La in place of Nd, and only the DFT relaxation tells the two apart. There Nd is trivalent, with its 4f electrons held in the core, so their levels are left out of the gap.", "check_against_measurements": "This method missed its check: for six elements, differences between mean shifts were 0.32 V off, where 0.25 was allowed and predicting no change gives 0.44. That supports a large change's direction, and not its size. The other quantities are unchecked. No measured shift was compared for In. No measured shift was compared for Nd.", "limits": "There is no silicon channel, gate metal or fixed charge, and the layer was put at the interface by hand. The potentials have no explicit long-range electrostatics. PET-MAD's energies favour large dipoles more than r²SCAN's do, so it probably exaggerates differences between layers. The slab's free faces can set its gap. The melt's height is fixed by an assumed volume for each oxide, which the added thickness mostly repeats.", "note": "This is one small glass. Its step scatters from glass to glass by 0.6 to 1.2 V, depending on the layer, so only the mean of many is a prediction. A state's shares are as our DFT code divides it among the atoms, and another division would give other shares.", "caution": "Some of these results are doubtful; see the notes after them.", "zero_of_the_shifts": "The blank only adds HfO₂ to HfO₂, which should shift nothing, yet its vacuum step lies 0.26 ± 0.05 V from that of the stack with no layer, for an unknown cause. So the zero of these shifts is unsure by about that much, and those from the blank were mostly more negative than the measured ones.", "threshold_shift_of_all_cells_V": {"mean": -0.443, "standard_error": 0.072, "cells": 127, "mean_from_the_stack_with_no_layer": -0.181}, "r2SCAN": {"vacuum_step_hafnia_less_silica_eV": -0.473, "slab_gap_eV": 3.05, "highest_filled_state_shares": {"O": 0.95, "Si": 0.0, "Hf": 0.04, "In": 0.0, "Nd": 0.0}, "lowest_empty_state_shares": {"O": 0.56, "Si": 0.04, "Hf": 0.06, "In": 0.3, "Nd": 0.04}, "threshold_shift_V": -1.455, "largest_force_left_eV_per_angstrom": 0.68, "dopants": {"In": {"effective_coordination_number": 4.84, "oxygen_bond_angstrom": 2.146, "share_of_its_oxygens_on_Si": 0.22, "share_of_its_oxygens_on_Hf": 0.78}, "Nd": {"effective_coordination_number": 4.66, "oxygen_bond_angstrom": 2.363, "share_of_its_oxygens_on_Si": 0.33, "share_of_its_oxygens_on_Hf": 0.67}}, "Si_O_Si_bridges": 43, "oxygens_on_one_Si": 10, "O_O_bonds": 0}, "structure_from_the_learned_potentials": {"cell_angstrom": [10.5, 10.5, 29.0], "elements": "O O O O Si O O Si Si Si O O Si O O O O Si Si O O O O O Si Si O Si O O O O O Si Si Si O Si Si Si Si O O O O O O Si O O O O O O O O O O Si Si Si O O Si O O Si O O O Si O O O O O Hf O O Hf O O O O Hf O O O O O O O Hf O Hf O Hf O O Hf O O Hf Hf Hf Hf O Hf Hf O O Hf O O Hf O O O O O O Hf Hf O Hf O O O O O Hf Hf Hf O O Hf O Hf O O Hf O O O In O In In Nd Nd Nd O O O O In O O O Nd O O O O", "tags": "10110100000110001001000101100101011111111000110110010101111011101001000121111222212212211111221112221112111221121212212121112112121222221221122211111111111111111111", "positions_angstrom": [[2.389, 7.24, 10.293], [8.428, 9.501, 7.544], [1.236, 2.496, 9.746], [3.552, 6.31, 12.328], [6.46, 1.243, 6.068], [9.726, 6.535, 13.16], [7.334, 5.438, 5.785], [0.918, 10.482, 6.582], [5.293, 10.36, 8.313], [8.407, 6.592, 6.243], [3.147, 2.494, 6.151], [10.431, 8.886, 16.013], [6.764, 7.954, 11.179], [2.041, 4.934, 6.121], [6.105, 4.55, 8.035], [6.341, 0.931, 7.66], [5.094, 0.058, 9.903], [0.314, 2.493, 8.395], [7.405, 8.448, 8.24], [1.589, 9.886, 10.371], [0.814, 1.424, 7.305], [8.409, 8.034, 5.413], [5.873, 8.886, 7.851], [4.754, 5.199, 10.267], [0.693, 5.272, 6.989], [5.737, 1.385, 10.606], [5.445, 1.268, 12.209], [3.574, 0.929, 6.196], [9.287, 2.164, 8.788], [5.155, 2.71, 9.864], [3.861, 0.274, 7.672], [3.376, 9.092, 12.116], [2.281, 0.068, 5.684], [0.408, 9.487, 9.338], [8.042, 5.684, 16.059], [3.616, 7.604, 11.32], [5.163, 7.706, 10.833], [0.902, 6.731, 9.734], [8.865, 1.249, 10.065], [9.168, 5.905, 11.783], [2.006, 10.164, 11.912], [7.872, 6.982, 7.735], [10.147, 10.115, 5.634], [5.003, 0.852, 5.398], [7.756, 6.652, 11.384], [10.423, 8.002, 9.66], [0.218, 3.897, 7.654], [9.543, 2.958, 12.5], [2.418, 1.263, 11.832], [9.927, 5.966, 6.218], [1.153, 6.205, 8.217], [6.755, 8.892, 12.522], [7.592, 0.254, 5.408], [1.087, 9.788, 13.155], [3.555, 4.084, 8.162], [7.288, 1.245, 10.234], [7.714, 7.3, 15.966], [8.81, 4.301, 11.936], [1.798, 2.663, 11.26], [6.264, 4.364, 6.403], [4.098, 4.872, 11.723], [9.648, 10.39, 9.748], [10.487, 5.796, 10.719], [4.898, 4.13, 9.075], [9.334, 1.672, 11.563], [6.743, 2.852, 5.953], [3.355, 4.049, 6.536], [2.88, 3.846, 11.388], [0.94, 9.397, 7.786], [4.732, 4.597, 5.848], [8.635, 9.6, 5.935], [7.419, 8.617, 9.848], [4.67, 9.532, 21.787], [7.673, 5.249, 17.589], [4.866, 1.974, 17.291], [4.694, 9.204, 18.231], [7.911, 2.472, 19.339], [7.439, 0.785, 23.546], [2.141, 9.53, 21.58], [0.899, 2.532, 23.169], [7.439, 7.788, 23.558], [6.207, 9.637, 15.327], [7.439, 4.28, 23.553], [4.996, 4.286, 23.595], [6.783, 0.749, 16.54], [4.996, 7.78, 23.598], [4.675, 2.534, 21.782], [6.296, 7.238, 19.111], [3.678, 0.715, 20.017], [8.579, 4.256, 20.037], [3.805, 4.299, 20.024], [7.606, 2.529, 17.285], [6.144, 2.532, 23.175], [9.918, 9.531, 21.789], [2.904, 1.826, 16.432], [4.211, 7.745, 15.8], [4.524, 2.429, 19.296], [4.997, 0.784, 23.598], [7.39, 6.04, 21.597], [6.143, 9.532, 23.178], [9.911, 2.434, 18.265], [3.535, 7.593, 19.972], [5.869, 8.078, 16.973], [0.894, 6.032, 23.171], [0.965, 2.416, 19.52], [2.712, 9.633, 19.072], [7.252, 9.555, 17.76], [3.556, 7.782, 22.066], [6.139, 6.033, 23.178], [0.921, 4.342, 19.867], [1.903, 6.505, 15.186], [8.803, 7.784, 22.08], [1.282, 8.268, 18.859], [7.389, 9.534, 21.593], [6.05, 3.83, 16.755], [4.673, 6.034, 21.778], [10.251, 4.286, 23.6], [4.007, 3.936, 15.697], [2.192, 7.785, 23.544], [1.076, 0.362, 19.374], [9.919, 6.036, 21.785], [1.276, 6.209, 19.458], [3.466, 5.868, 16.197], [8.782, 0.796, 19.991], [3.559, 4.283, 22.063], [8.647, 0.563, 15.852], [6.229, 1.204, 19.412], [2.146, 2.535, 21.58], [2.587, 2.548, 18.326], [2.192, 4.279, 23.538], [4.594, 6.015, 19.295], [3.561, 0.782, 22.064], [8.807, 4.284, 22.078], [10.252, 0.784, 23.598], [9.922, 2.536, 21.786], [0.898, 9.53, 23.17], [8.675, 7.976, 20.024], [8.809, 0.783, 22.075], [2.192, 0.78, 23.534], [2.766, 5.873, 18.063], [8.184, 6.119, 19.354], [2.143, 6.039, 21.585], [10.25, 7.78, 23.602], [7.394, 2.538, 21.591], [6.315, 9.57, 19.702], [5.214, 5.921, 17.291], [9.628, 2.473, 16.154], [4.838, 2.626, 13.88], [8.808, 8.954, 14.599], [0.601, 4.906, 14.283], [9.817, 9.481, 18.56], [9.504, 5.051, 15.797], [6.888, 4.874, 15.263], [9.376, 2.849, 14.066], [3.788, 0.88, 14.574], [5.234, 10.044, 13.484], [2.494, 10.468, 17.071], [10.013, 6.332, 18.626], [1.235, 2.7, 15.74], [2.016, 8.952, 15.259], [0.674, 3.236, 12.295], [5.09, 4.242, 12.769], [6.299, 2.197, 15.189], [5.992, 3.84, 18.897]]}, "structure_after_r2SCAN": {"cell_angstrom": [10.5, 10.5, 29.0], "elements": "O O O O Si O O Si Si Si O O Si O O O O Si Si O O O O O Si Si O Si O O O O O Si Si Si O Si Si Si Si O O O O O O Si O O O O O O O O O O Si Si Si O O Si O O Si O O O Si O O O O O Hf O O Hf O O O O Hf O O O O O O O Hf O Hf O Hf O O Hf O O Hf Hf Hf Hf O Hf Hf O O Hf O O Hf O O O O O O Hf Hf O Hf O O O O O Hf Hf Hf O O Hf O Hf O O Hf O O O In O In In Nd Nd Nd O O O O In O O O Nd O O O O", "tags": "10110100000110001001000101100101011111111000110110010101111011101001000121111222212212211111221112221112111221121212212121112112121222221221122211111111111111111111", "positions_angstrom": [[2.438, 7.216, 10.228], [8.428, 9.501, 7.544], [1.329, 2.454, 9.689], [3.44, 6.183, 12.26], [6.46, 1.243, 6.068], [10.02, 6.548, 13.073], [7.334, 5.438, 5.785], [0.918, 10.482, 6.582], [5.293, 10.36, 8.313], [8.407, 6.592, 6.243], [3.147, 2.494, 6.151], [11.173, 8.65, 15.965], [6.862, 7.965, 11.245], [2.041, 4.934, 6.121], [6.105, 4.55, 8.035], [6.341, 0.931, 7.66], [5.094, 0.08, 9.899], [0.314, 2.493, 8.395], [7.405, 8.448, 8.24], [1.595, 9.832, 10.353], [0.814, 1.424, 7.305], [8.409, 8.034, 5.413], [5.873, 8.886, 7.851], [4.739, 5.221, 10.228], [0.693, 5.272, 6.989], [5.817, 1.4, 10.535], [5.674, 1.405, 12.133], [3.574, 0.929, 6.196], [9.287, 2.164, 8.788], [5.233, 2.72, 9.803], [3.861, 0.274, 7.672], [3.215, 8.932, 12.15], [2.281, 0.068, 5.684], [0.41, 9.459, 9.333], [8.686, 5.544, 15.73], [3.612, 7.548, 11.341], [5.225, 7.676, 11.06], [0.936, 6.724, 9.726], [8.912, 1.244, 10.067], [9.285, 5.914, 11.788], [1.965, 10.052, 11.909], [7.872, 6.982, 7.735], [10.147, 10.115, 5.634], [5.003, 0.852, 5.398], [7.869, 6.671, 11.451], [10.424, 7.977, 9.66], [0.218, 3.897, 7.654], [9.705, 3.006, 12.469], [2.348, 1.158, 11.855], [9.927, 5.966, 6.218], [1.153, 6.205, 8.217], [7.062, 9.006, 12.462], [7.592, 0.254, 5.408], [1.038, 9.694, 13.178], [3.555, 4.084, 8.162], [7.343, 1.161, 10.144], [8.273, 7.12, 15.604], [8.89, 4.329, 11.999], [1.909, 2.576, 11.21], [6.264, 4.364, 6.403], [4.184, 4.828, 11.7], [9.674, 10.376, 9.758], [10.528, 5.748, 10.657], [4.898, 4.13, 9.075], [9.378, 1.727, 11.543], [6.743, 2.852, 5.953], [3.355, 4.049, 6.536], [3.127, 3.615, 11.444], [0.94, 9.397, 7.786], [4.732, 4.597, 5.848], [8.635, 9.6, 5.935], [7.414, 8.568, 9.838], [5.516, 9.302, 21.479], [8.342, 5.113, 17.273], [5.565, 1.859, 17.001], [5.505, 9.106, 17.981], [8.734, 2.264, 19.028], [8.285, 0.556, 23.239], [2.987, 9.3, 21.273], [1.745, 2.302, 22.861], [8.285, 7.558, 23.251], [6.889, 9.468, 15.306], [8.285, 4.051, 23.245], [5.842, 4.056, 23.288], [7.431, 0.548, 16.553], [5.842, 7.55, 23.29], [5.52, 2.304, 21.474], [7.056, 6.997, 18.848], [4.516, 0.488, 19.719], [9.347, 4.045, 19.731], [4.545, 4.07, 19.733], [8.312, 2.407, 16.958], [6.99, 2.303, 22.868], [10.764, 9.302, 21.482], [3.526, 1.614, 16.211], [4.779, 7.634, 15.649], [5.248, 2.224, 19.009], [5.843, 0.555, 23.29], [8.236, 5.811, 21.29], [6.989, 9.302, 22.871], [10.653, 2.248, 18.006], [4.397, 7.424, 19.677], [6.552, 7.89, 16.707], [1.74, 5.803, 22.864], [1.688, 2.184, 19.314], [3.474, 9.395, 18.841], [8.098, 9.242, 17.543], [4.402, 7.553, 21.759], [6.984, 5.804, 22.871], [1.652, 4.095, 19.707], [2.522, 6.381, 14.948], [9.649, 7.554, 21.772], [2.025, 8.023, 18.755], [8.235, 9.304, 21.286], [6.751, 3.708, 16.552], [5.519, 5.805, 21.471], [11.097, 4.056, 23.292], [4.711, 3.816, 15.512], [3.038, 7.556, 23.237], [1.858, 0.149, 19.139], [10.765, 5.806, 21.478], [1.968, 5.951, 19.198], [4.088, 5.749, 15.963], [9.594, 0.582, 19.685], [4.405, 4.054, 21.756], [9.354, 0.33, 15.773], [7.07, 0.964, 18.872], [2.992, 2.305, 21.273], [3.309, 2.329, 18.128], [3.038, 4.05, 23.23], [5.357, 5.781, 19.017], [4.407, 0.553, 21.756], [9.653, 4.055, 21.771], [11.098, 0.554, 23.29], [10.768, 2.306, 21.478], [1.744, 9.3, 22.863], [9.486, 7.746, 19.712], [9.655, 0.554, 21.768], [3.038, 0.551, 23.227], [3.473, 5.667, 17.837], [8.942, 5.902, 19.044], [2.989, 5.809, 21.277], [11.096, 7.551, 23.295], [8.24, 2.309, 21.284], [7.155, 9.266, 19.435], [5.896, 5.744, 16.987], [10.347, 2.191, 15.909], [5.446, 2.753, 13.783], [9.567, 8.863, 14.503], [1.094, 4.961, 13.964], [10.615, 9.258, 18.27], [10.214, 5.132, 15.556], [7.598, 4.59, 14.969], [9.783, 2.849, 14.023], [4.272, 0.809, 14.425], [6.041, 10.38, 13.645], [3.176, 10.223, 16.823], [10.763, 6.03, 18.288], [1.899, 2.487, 15.485], [2.668, 8.797, 15.032], [0.792, 3.33, 12.098], [5.306, 4.434, 12.724], [6.88, 1.661, 14.812], [6.716, 3.701, 18.643]]}, "notes_on_the_results": {"known_limit": "Where our DFT code holds a lanthanide's 4f shell in the core, it uses pslibrary's PAW files with an added f projector. That projector was set by agreement with VASP, so a repeat in VASP isn't wholly independent. "}, "run_times": ["melt and quench of 2 cells with the learned potential PET-MAD, 64 runs (164 atoms): 2,757 to 4,960 s each on 4 vCPUs (AMD EPYC, Intel Xeon).", "r²SCAN relaxation in our DFT code, 127 runs (164 atoms): 118 to 1,465 s each on 16 vCPUs (AMD EPYC, Intel Xeon).", "HSE06 single point in our DFT code, 4 runs (164 atoms): 840 to 1,235 s each on 16 vCPUs (Intel Xeon)."]}